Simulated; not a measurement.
{"formula": "CuCrRhSe4", "space_group": "Imma", "property": "Bader charges", "method": {"name": "r²SCAN, with Bader's analysis of the density", "program": "our DFT code", "known_error": "In our tests on over 100 crystals, our DFT code's and VASP's mean charges of an element differed by 0.01 e in the median, and by about 0.3 e at most, in perchlorates, where our DFT code's match a calculation with all the electrons."}, "notes": ["Sites are numbered by element in the order of the structure's list, and are given only where an element's atoms differ by 0.05 e or more.", "A Bader charge is not an oxidation state: in a salt it's usually smaller, and in an alloy it also counts how the atoms share the space.", "Our own script averages the atoms' charges, and gives any maximum of the density on a bond between two like atoms of a non-metal or metalloid to those atoms.", "Electrons between the atoms, as in an electride, count as an atom's unless the density has a maximum there.", "The remaining notes are on the crystal's structure and ground state.", "Without a U, r²SCAN can turn an insulating sulfide or selenide with moments into a metal, as r²SCAN did GaV₄S₈ in our tests, though most such metals had no gap in HSE06 either.", "r²SCAN can give a metal moments that are too large, or that the real one lacks, and can choose the wrong order."], "structure": {"cell": {"a": 7.188, "b": 7.431, "c": 10.303}, "sites": [["Cu", "4e", 0, 0.25, 0.6294], ["Cr", "4c", 0.25, 0.25, 0.25], ["Rh", "4a", 0, 0, 0], ["Se", "8h", 0, 0.0143, 0.2424], ["Se", "8i", 0.2324, 0.25, 0.0059]], "relaxed_in": "r²SCAN", "starting_structure": "a calculated one from the Materials Project"}, "values": {"mean_charges_e": {"Cu": 0.48, "Cr": 1.23, "Rh": 0.36, "Se": -0.52}, "charges_of_unlike_sites_e": {"Se1": -0.59, "Se2": -0.44}, "mean_basin_volumes_Å3": {"Cu": 14.9, "Cr": 10.5, "Rh": 15.4, "Se": 24.2}}, "ground_state": {"method": "r²SCAN", "program": "our DFT code", "energy_above_hull_meV_per_atom": 7, "magnetic_order": "ferromagnetic"}, "run_times": {"this_property": ["Our DFT code, r²SCAN single point with Bader charges (14 atoms, 384 k-points, spin-polarised): 66 s on 16 vCPUs (AMD EPYC)."]}}